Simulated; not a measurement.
{"material": "amorphous SiO₂/largely crystalline HfO₂ with an oxide layer of 75% Bi and 25% La", "family": "dipole layers between amorphous silica and largely crystalline hafnia", "design": {"dopant": "La", "codopant": "Bi", "share": 75}, "added_cations_1e14_per_cm2": {"Bi": 5.44, "La": 1.81}, "method": "Learned potentials made this structure. NEP89 quenched the two films, and PET-MAD relaxed them, and then, with every mass set to 25 u, melted the middle of the stack at 5000 K, held it at 3200 K for 4.5 ps, cooled it to 1400 K in 9 ps and then to 100 K, and relaxed it. r²SCAN at 500 eV (PAW, Γ point, dipole correction) then relaxed it for up to 12 steps, towards 0.12 eV/Å. Atoms tagged 0 stayed where the potentials put them, and those tagged 2 moved as one body. The undoped stacks' and crystalline oxides' values were calculated beforehand in the DFT code, with the same PAW files. A threshold shift is the vacuum step of a blank, which is the same stack with a layer of HfO₂, less this stack's.", "check_against_measurements": "This method missed its check: for six elements, differences between mean shifts were 0.32 V off, where 0.25 was allowed and predicting no change gives 0.44. That supports a large change's direction, and not its size. The other quantities are unchecked. No measured shift was compared for Bi.", "limits": "There is no silicon channel, gate metal or fixed charge, and the layer was put at the interface by hand. The potentials have no explicit long-range electrostatics. PET-MAD's energies favour large dipoles more than r²SCAN's do, so it probably exaggerates differences between layers. The slab's free faces can set its gap. The melt's height is fixed by an assumed volume for each oxide, which the added thickness mostly repeats.", "note": "This is one small glass. Its step scatters from glass to glass by 0.6 to 1.2 V, depending on the layer, so only the mean of many is a prediction. A state's shares are as the DFT code divides it among the atoms, and another division would give other shares.", "zero_of_the_shifts": "The blank only adds HfO₂ to HfO₂, which should shift nothing, yet its vacuum step lies 0.26 ± 0.05 V from that of the stack with no layer, for an unknown cause. So the zero of these shifts is unsure by about that much, and those from the blank were mostly more negative than the measured ones.", "threshold_shift_of_all_cells_V": {"mean": -0.705, "standard_error": 0.06, "cells": 126, "mean_from_the_stack_with_no_layer": -0.448}, "r2SCAN": {"vacuum_step_hafnia_less_silica_eV": -0.984, "slab_gap_eV": 3.07, "highest_filled_state_shares": {"O": 0.8, "Si": 0.01, "Hf": 0.03, "Bi": 0.15, "La": 0.0}, "lowest_empty_state_shares": {"O": 0.43, "Si": 0.01, "Hf": 0.03, "Bi": 0.52, "La": 0.0}, "threshold_shift_V": -0.56, "largest_force_left_eV_per_angstrom": 0.059, "dopants": {"Bi": {"effective_coordination_number": 3.56, "oxygen_bond_angstrom": 2.177, "share_of_its_oxygens_on_Si": 0.33, "share_of_its_oxygens_on_Hf": 0.61}, "La": {"effective_coordination_number": 5.54, "oxygen_bond_angstrom": 2.417, "share_of_its_oxygens_on_Si": 0.25, "share_of_its_oxygens_on_Hf": 0.75}}, "Si_O_Si_bridges": 44, "oxygens_on_one_Si": 8, "O_O_bonds": 0}, "structure_from_the_learned_potentials": {"cell_angstrom": [10.5, 10.5, 30.0], "elements": "O Si Si Si O O O Si O O O O O O O Si O O Si Si O O Si O O Si O O Si O Si O Si O Si O O O Si O O O O O Si Si O O O Si O O O O Si O O Si O O O O O Si O Si O Si Si Si O O O O O Hf O Hf O O Hf Hf Hf Hf Hf O O O Hf O O O O Hf O Hf O O O O O O O O O O O O O Hf O Hf Hf O Hf Hf O O O O Hf Hf O O O Hf O O Hf O Hf Hf Hf O O O Hf O O O O Hf O O O O O O O Bi Bi O Bi Bi La O Bi La O O O Bi O O", "tags": "11101010011010101100010010001110100001111110111101101010100001010011101011112111111121212122222122121222122212212221111121112221112222112212212111111111111111111111", "positions_angstrom": [[10.394, 7.471, 11.222], [7.148, 9.755, 10.543], [2.825, 9.177, 13.696], [6.634, 8.382, 7.681], [3.934, 10.235, 13.02], [3.826, 2.789, 8.996], [8.653, 10.327, 10.456], [9.465, 2.589, 8.449], [0.504, 2.255, 7.985], [9.981, 5.172, 15.594], [0.094, 5.065, 10.309], [0.215, 10.23, 7.943], [5.678, 6.518, 10.666], [9.564, 5.928, 6.262], [4.463, 8.8, 11.012], [0.152, 10.073, 6.307], [9.804, 1.185, 12.332], [4.498, 3.338, 11.689], [8.408, 1.641, 6.012], [4.251, 2.934, 7.456], [5.741, 6.997, 7.683], [6.007, 0.349, 11.081], [5.97, 5.375, 7.604], [7.142, 5.053, 6.54], [7.214, 4.543, 11.629], [5.689, 0.572, 6.274], [8.088, 7.968, 7.138], [10.138, 7.206, 8.572], [1.035, 4.459, 11.497], [1.922, 8.432, 12.568], [6.908, 5.525, 10.382], [8.391, 1.663, 7.647], [3.525, 2.675, 10.587], [6.766, 9.087, 9.123], [2.854, 0.858, 6.32], [1.548, 0.157, 5.648], [4.211, 0.313, 5.604], [0.791, 0.706, 10.151], [9.862, 6.511, 10.015], [8.49, 7.284, 15.859], [2.075, 3.411, 10.843], [10.497, 7.22, 13.915], [0.244, 3.623, 12.666], [4.683, 4.481, 7.157], [0.853, 7.222, 12.515], [5.597, 7.769, 11.667], [5.005, 5.245, 20.679], [9.277, 2.33, 10.028], [3.076, 2.492, 6.395], [7.514, 4.524, 13.211], [8.264, 6.348, 10.089], [6.43, 4.784, 9.04], [7.038, 8.58, 11.648], [9.149, 4.119, 8.052], [9.354, 6.433, 14.793], [2.651, 0.53, 7.93], [1.599, 5.772, 12.295], [9.586, 7.378, 7.039], [9.504, 0.503, 5.614], [8.792, 3.213, 5.613], [6.974, 1.133, 5.424], [3.493, 1.035, 10.846], [6.045, 9.573, 6.768], [4.456, 10.376, 11.444], [5.433, 1.809, 7.311], [8.686, 4.574, 6.559], [1.841, 10.085, 14.64], [9.775, 0.95, 10.738], [9.775, 2.488, 13.292], [1.196, 0.878, 8.564], [3.492, 8.089, 14.668], [10.424, 8.464, 6.141], [8.401, 1.411, 17.104], [3.256, 0.392, 18.963], [1.637, 2.667, 20.683], [6.5, 0.506, 16.653], [10.23, 1.311, 22.761], [3.26, 4.133, 20.425], [4.998, 7.943, 20.893], [8.556, 5.172, 20.277], [4.98, 1.453, 19.391], [10.265, 4.073, 20.404], [10.136, 9.243, 20.416], [6.737, 9.223, 20.434], [6.73, 5.09, 24.15], [0.139, 5.229, 18.553], [4.981, 9.042, 24.514], [4.896, 2.705, 20.946], [4.981, 7.674, 23.044], [3.691, 2.977, 18.644], [3.225, 3.84, 22.564], [6.729, 6.558, 22.755], [10.233, 3.84, 22.567], [10.229, 5.089, 24.153], [3.228, 1.311, 22.759], [8.482, 1.499, 19.212], [4.977, 3.793, 24.515], [1.482, 9.039, 24.516], [6.711, 2.677, 19.052], [10.229, 6.559, 22.76], [8.404, 10.486, 20.538], [1.482, 3.792, 24.527], [1.479, 0.982, 24.576], [8.479, 0.985, 24.575], [6.614, 8.003, 18.842], [8.476, 6.237, 24.573], [6.737, 3.838, 22.567], [4.981, 0.983, 24.568], [3.216, 5.497, 18.857], [4.98, 2.424, 23.043], [6.737, 9.087, 22.561], [1.347, 1.308, 19.056], [1.479, 7.674, 23.041], [1.478, 6.236, 24.574], [8.48, 7.676, 23.042], [1.532, 6.736, 19.282], [3.538, 3.726, 15.139], [5.476, 2.151, 16.378], [10.325, 1.92, 14.73], [10.194, 2.644, 18.976], [10.23, 10.336, 24.147], [3.203, 9.441, 20.518], [1.372, 10.442, 20.581], [6.552, 0.203, 18.671], [3.231, 6.56, 22.759], [6.732, 10.339, 24.146], [10.232, 9.088, 22.56], [8.448, 7.993, 20.89], [6.774, 4.183, 20.406], [1.479, 7.967, 20.946], [1.479, 2.427, 23.05], [8.482, 2.428, 23.048], [3.229, 10.335, 24.146], [8.485, 3.794, 24.525], [10.155, 0.111, 18.708], [5.117, 9.696, 16.222], [3.228, 5.088, 24.151], [6.733, 1.31, 22.756], [6.158, 4.448, 14.105], [4.981, 6.236, 24.577], [8.483, 9.042, 24.517], [4.977, 6.732, 19.145], [3.229, 9.087, 22.559], [6.439, 5.331, 18.614], [3.206, 8.055, 19.06], [4.71, 7.028, 17.007], [1.414, 1.38, 16.964], [8.31, 5.846, 13.667], [8.307, 3.121, 13.495], [4.755, 4.062, 16.991], [9.676, 0.061, 16.189], [1.62, 6.861, 17.057], [4.918, 2.819, 13.737], [1.984, 1.667, 15.03], [8.485, 6.632, 18.381], [7.717, 10.027, 15.395], [3.172, 8.545, 16.747], [6.134, 7.852, 15.156], [10.367, 7.925, 18.928], [5.416, 7.296, 13.154], [1.471, 5.239, 20.723], [1.191, 4.877, 16.71], [8.512, 2.722, 20.921], [5.024, 10.47, 20.759]]}, "structure_after_r2SCAN": {"cell_angstrom": [10.5, 10.5, 30.0], "elements": "O Si Si Si O O O Si O O O O O O O Si O O Si Si O O Si O O Si O O Si O Si O Si O Si O O O Si O O O O O Si Si O O O Si O O O O Si O O Si O O O O O Si O Si O Si Si Si O O O O O Hf O Hf O O Hf Hf Hf Hf Hf O O O Hf O O O O Hf O Hf O O O O O O O O O O O O O Hf O Hf Hf O Hf Hf O O O O Hf Hf O O O Hf O O Hf O Hf Hf Hf O O O Hf O O O O Hf O O O O O O O Bi Bi O Bi Bi La O Bi La O O O Bi O O", "tags": "11101010011010101100010010001110100001111110111101101010100001010011101011112111111121212122222122121222122212212221111121112221112222112212212111111111111111111111", "positions_angstrom": [[10.458, 7.525, 11.181], [7.198, 9.766, 10.523], [2.9, 9.291, 13.642], [6.634, 8.382, 7.681], [4.027, 10.336, 12.982], [3.826, 2.789, 8.996], [8.703, 10.329, 10.43], [9.465, 2.589, 8.449], [0.504, 2.255, 7.985], [10.395, 5.212, 15.416], [0.143, 5.096, 10.295], [0.215, 10.23, 7.943], [5.738, 6.52, 10.702], [9.564, 5.928, 6.262], [4.541, 8.81, 11.044], [0.152, 10.073, 6.307], [9.881, 1.182, 12.32], [4.571, 3.3, 11.691], [8.408, 1.641, 6.012], [4.251, 2.934, 7.456], [5.741, 6.997, 7.683], [6.071, 0.374, 11.042], [5.97, 5.375, 7.604], [7.142, 5.053, 6.54], [7.287, 4.499, 11.584], [5.689, 0.572, 6.274], [8.088, 7.968, 7.138], [10.138, 7.206, 8.572], [1.099, 4.515, 11.48], [2.003, 8.535, 12.511], [6.948, 5.518, 10.377], [8.391, 1.663, 7.647], [3.573, 2.679, 10.594], [6.766, 9.087, 9.123], [2.854, 0.858, 6.32], [1.548, 0.157, 5.648], [4.211, 0.313, 5.604], [0.827, 0.714, 10.149], [9.895, 6.532, 10.02], [8.624, 7.132, 15.776], [2.148, 3.458, 10.856], [10.598, 7.363, 13.859], [0.298, 3.656, 12.618], [4.683, 4.481, 7.157], [0.941, 7.314, 12.461], [5.677, 7.78, 11.696], [5.274, 5.598, 20.576], [9.298, 2.334, 10.03], [3.076, 2.492, 6.395], [7.667, 4.521, 13.152], [8.298, 6.354, 10.098], [6.43, 4.784, 9.04], [7.11, 8.608, 11.647], [9.149, 4.119, 8.052], [9.57, 6.399, 14.695], [2.651, 0.53, 7.93], [1.66, 5.843, 12.259], [9.586, 7.378, 7.039], [9.504, 0.503, 5.614], [8.792, 3.213, 5.613], [6.974, 1.133, 5.424], [3.536, 1.032, 10.791], [6.045, 9.573, 6.768], [4.525, 10.404, 11.407], [5.433, 1.809, 7.311], [8.686, 4.574, 6.559], [1.966, 10.249, 14.588], [9.813, 0.956, 10.731], [9.868, 2.5, 13.256], [1.196, 0.878, 8.564], [3.588, 8.211, 14.603], [10.424, 8.464, 6.141], [8.674, 1.628, 16.998], [3.539, 0.727, 18.852], [1.933, 3.024, 20.541], [6.801, 0.662, 16.578], [10.509, 1.675, 22.643], [3.54, 4.487, 20.312], [5.273, 8.296, 20.769], [8.824, 5.496, 20.173], [5.261, 1.778, 19.286], [10.542, 4.412, 20.291], [10.412, 9.587, 20.307], [7.006, 9.557, 20.318], [7.009, 5.454, 24.032], [0.411, 5.55, 18.457], [5.26, 9.406, 24.396], [5.183, 3.06, 20.82], [5.26, 8.038, 22.926], [4.005, 3.314, 18.495], [3.505, 4.204, 22.446], [7.009, 6.922, 22.637], [10.512, 4.204, 22.449], [10.508, 5.453, 24.035], [3.507, 1.675, 22.641], [8.768, 1.844, 19.085], [5.256, 4.157, 24.396], [1.762, 9.403, 24.398], [6.996, 2.988, 18.929], [10.508, 6.923, 22.642], [8.672, 10.833, 20.399], [1.761, 4.156, 24.408], [1.758, 1.346, 24.458], [8.759, 1.349, 24.457], [6.885, 8.325, 18.721], [8.755, 6.601, 24.455], [7.016, 4.202, 22.449], [5.26, 1.347, 24.45], [3.469, 5.83, 18.756], [5.259, 2.788, 22.925], [7.016, 9.451, 22.443], [1.642, 1.648, 18.944], [1.758, 8.038, 22.923], [1.758, 6.6, 24.456], [8.76, 8.04, 22.924], [1.797, 7.081, 19.186], [3.795, 3.717, 15.069], [5.828, 2.351, 16.268], [10.465, 1.983, 14.682], [10.48, 2.972, 18.858], [10.509, 10.7, 24.029], [3.482, 9.785, 20.404], [1.65, 10.803, 20.469], [6.778, 0.48, 18.577], [3.511, 6.924, 22.641], [7.011, 10.703, 24.028], [10.511, 9.452, 22.442], [8.723, 8.344, 20.766], [7.037, 4.504, 20.29], [1.747, 8.33, 20.83], [1.758, 2.791, 22.932], [8.761, 2.792, 22.93], [3.508, 10.699, 24.028], [8.764, 4.158, 24.407], [10.452, 0.438, 18.603], [5.344, 9.976, 16.009], [3.508, 5.452, 24.033], [7.012, 1.674, 22.638], [6.329, 4.515, 14.067], [5.261, 6.6, 24.458], [8.762, 9.406, 24.399], [5.248, 7.056, 19.03], [3.508, 9.451, 22.441], [6.694, 5.63, 18.508], [3.477, 8.388, 18.96], [4.958, 7.336, 16.92], [1.673, 1.654, 16.834], [8.608, 5.764, 13.523], [8.375, 3.074, 13.454], [5.104, 4.258, 16.822], [10.017, 0.212, 16.242], [1.86, 7.176, 16.966], [5.183, 2.807, 13.699], [2.138, 1.864, 14.859], [8.75, 6.939, 18.302], [8.049, 10.0, 15.531], [3.418, 8.841, 16.631], [6.385, 8.032, 15.106], [10.636, 8.274, 18.812], [5.554, 7.306, 13.186], [1.739, 5.595, 20.632], [1.544, 5.159, 16.669], [8.789, 3.065, 20.798], [5.296, 10.826, 20.674]]}, "run_times": ["melt and quench of 2 cells with the learned potential PET-MAD, 64 runs (164 atoms): 2,636 to 8,797 s each on 4 vCPUs (AMD EPYC, Intel Xeon).", "r²SCAN relaxation, 127 runs (164 atoms): 116 to 1,249 s each on 16 vCPUs (AMD EPYC, Intel Xeon).", "HSE06 single point, 4 runs (164 atoms): 659 to 1,110 s each on 16 vCPUs (Intel Xeon)."]}